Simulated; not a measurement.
{"formula": "HfTiFe", "space_group": "Imma", "property": "Bader charges", "method": {"name": "r²SCAN, with Bader's analysis of the density", "program": "our DFT code", "known_error": "In our tests on over 100 crystals, our DFT code's and VASP's mean charges of an element differed by 0.01 e in the median, and by about 0.3 e at most, in perchlorates, where our DFT code's match a calculation with all the electrons."}, "notes": ["A Bader charge is not an oxidation state: in a salt it's usually smaller, and in an alloy it also counts how the atoms share the space.", "Our own script averages the atoms' charges, and gives any maximum of the density on a bond between two like atoms of a non-metal or metalloid to those atoms.", "Electrons between the atoms, as in an electride, count as an atom's unless the density has a maximum there.", "The values leave out spin–orbit coupling.", "The remaining notes are on the crystal's structure and ground state.", "r²SCAN puts the magnetic metals Cr, Fe and Co too low in energy beside many of their compounds, so one that has been made can seem unstable, most of all where that element is among its competing phases.", "r²SCAN can give a metal moments that are too large, or that the real one lacks, and can choose the wrong order."], "values": {"mean_charges_e": {"Hf": 0.87, "Ti": 0.61, "Fe": -1.48}, "mean_basin_volumes_Å3": {"Hf": 17.2, "Ti": 12.9, "Fe": 19.1}}, "structure": {"cell": {"a": 5.159, "b": 5.413, "c": 7.045}, "sites": [["Hf", "4e", 0, 0.25, 0.6175], ["Ti", "4a", 0, 0, 0], ["Fe", "4c", 0.25, 0.25, 0.25]], "relaxed_in": "r²SCAN", "starting_structure": "a calculated one from the Alexandria database"}, "ground_state": {"method": "r²SCAN", "program": "our DFT code", "energy_above_hull_meV_per_atom": 20, "magnetic_order": "ferrimagnetic"}, "run_times": {"this_property": ["Our DFT code, r²SCAN single point with Bader charges (6 atoms, 10×10×10 k-mesh, spin-polarised): 38 s on 16 vCPUs (AMD EPYC)."]}}